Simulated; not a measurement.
{"formula": "CsKPuBr6", "space_group": "P-31c", "property": "refractive index and optical absorption", "method": {"name": "r²SCAN+rVV10 by independent particles, moved to HSE06's gap, without excitons, local fields, phonons or spin–orbit coupling", "program": "dft", "known_error": "We have no test on magnets, and in our tests on 54 other crystals with direct gaps over 1.2 eV, it missed the refractive index measured below the gap by 3% on average."}, "notes": ["Spin–orbit coupling, which is left out, splits a partly filled f shell, and may change the gap and this spectrum markedly.", "The onsets share the error of HSE06's gap. We have no test on such magnets, and in our tests on four magnetic dioxides of actinides HSE06 missed the measured gap by 0.3 eV on average.", "The remaining notes are on the crystal's structure and ground state.", "A partly filled 5f shell has several states in r²SCAN, and a calculation can end in one that is up to 0.1 eV per atom above the lowest, with another gap and another ranking of the magnetic orders.", "r²SCAN puts the filled 5f levels of plutonium too high and the empty ones too low, so the real gap may be much wider than r²SCAN's, as it was by 1.5 to 2 eV in our tests of three dioxides.", "r²SCAN+rVV10 can choose the wrong magnetic order, or give one to a crystal that really has none."], "caution": "Some of these results are doubtful; see the notes after them.", "values": {"refractive_index_at_long_wavelengths": 1.73, "electronic_permittivity": 3.0, "refractive_index_at_589_nm": 1.81, "refractive_index_at_589_nm_by_polarisation": {"across c": 1.81, "along c": 1.79}, "birefringence_at_long_wavelengths": 0.038, "birefringence_at_589_nm": 0.059, "abbe_number": null, "onset_of_direct_absorption_at_1_per_μm_eV": 2.59, "onset_above_band_gap_eV": 0.33, "onset_of_direct_absorption_at_10_per_μm_eV": 3.07, "direct_absorption_at_589_nm_per_μm": 0, "efficiency_of_an_ideal_solar_cell_0.5_μm_thick_by_direct_absorption_percent": 10.5}, "structure": {"cell": {"a": 8.146, "c": 13.278}, "sites": [["Cs", "2b", 0, 0, 0], ["K", "2c", "1/3", "2/3", 0.25], ["Pu", "2d", "2/3", "1/3", 0.25], ["Br", "12i", 0.0462, 0.3998, 0.6306]], "relaxed_in": "r²SCAN+rVV10", "starting_structure": "a calculated one from the Alexandria database"}, "ground_state": {"method": "r²SCAN+rVV10", "program": "dft", "energy_above_hull_meV_per_atom": 75, "magnetic_order": "ferromagnetic", "kind_of_order_is_decided_in_this_method": false}, "notes_on_the_results": {"notes": ["Every transition is moved up by 1.21 eV, which makes the least direct gap 2.28 eV, as in HSE06. That is also its band gap, to within 0.02 eV.", "The transition across r²SCAN+rVV10's least direct gap, at Γ, is forbidden or nearly so: its Kane energy 2|p|²/m is under 0.01 eV. The first transition at that point whose mean Kane energy is 1 eV or more lies 2.89 eV higher.", "Direct absorption that is under 1 per μm, but can still matter in a thick piece, begins at the least direct gap of 2.28 eV.", "Some polarisation reaches 1 per μm at 2.34 eV, and at 2.66 eV all of them do, a spread of 0.32 eV. By axis, it is first reached at 2.63 eV across c and 2.56 eV along c. In between, the strongest absorption falls back to 0.32 per μm, at 2.46 eV.", "Up to 9 eV, the mean ε₂, smoothed by 0.1 eV, has 6 peaks, of which the lowest in energy and the most prominent are 1.0 at 3.1 eV, 1.7 at 4.8 eV, 3.1 at 6.4 eV and 3.0 at 7.7 eV.", "The mean index rises by 0.0997 from 656 to 486 nm, for an Abbe number of 8.1, which doesn't count, since the crystal absorbs at or near those wavelengths.", "Sunlight (AM1.5G) offers 9.6 mA/cm² above the band gap of 2.26 eV, of which a film 500 nm thick on a mirror, with no reflection at its front, absorbs 5.9. With only the radiative loss of a perfect absorber with that gap, a film's efficiency would be 10.5%. That is as uncertain as the absorption near the edge.", "The shift exceeds the gap that it corrects, so the strength of the absorption near the edge is uncertain. Where that absorption is strong, the index is uncertain too, even at long wavelengths. In a magnet one shift for all transitions is crude, and those within an ion's own shell, which colour many such crystals, are missing. Its magnetic order, with its orbitals, has less symmetry than the given structure, and so adds to any difference between polarisations. Domains, or warmth, would average that part out. With Pu, spin–orbit coupling could lower the edge by anything from almost nothing to about 1.2 eV, and no value from this spectrum is corrected for that. If p, d or f levels of Pu form a band edge, spin–orbit coupling mixes them, which can brighten a weak or forbidden transition, though not one that parity forbids, and can shrink the spread between polarisations. r²SCAN+rVV10 misplaces the f levels of Pu, so the transitions from or to them are unreliable.", "The order of its spins splits polarisations that the given structure makes alike, so the spread of the onsets is unsure, and the birefringence may owe something to that order.", "The remaining notes are on the crystal's structure and ground state.", "The ground state's moments on plutonium are the spins alone, without the orbital moments that spin–orbit coupling brings. The real moments on plutonium, and their order, may be quite different, or they may vanish.", "The magnetic order is undecided, since the lowest states are too close to rank with confidence.", "The gap depends on the order: in r²SCAN+rVV10 and on the same k-points, another state, with opposed spins and no net moment, has a gap that is 0.07 eV wider.", "A distortion to a lower symmetry strains the crystal by up to 2.2% and shifts atoms by up to 0.06 Å, which is averaged out in the structure that is given.", "The magnetic order is in doubt, since the runs that ranked the orders may have filled the orbitals differently."]}, "run_times": {"this_property": ["HSE06 single point with band energies, 2 runs (18 atoms, 12 k-points, bands at 4 k-points, spin-polarised): 20 to 26 min each on 32 vCPUs (Intel Xeon).", "PBEsol+U single point, 2 runs (18 atoms, 4 k-points, spin-polarised): 41 s to 5.0 min each on 4 vCPUs (Intel Xeon).", "PBEsol+U search for the lowest filling of the orbitals (18 atoms, 4 k-points, spin-polarised, light settings): 12 min on 4 vCPUs (Intel Xeon).", "r²SCAN+rVV10 single point with independent-particle optics, 2 runs (18 atoms, 48 k-points, spin-polarised): 2.9 min (1 k-point for the optics, 57 empty bands) and 22 min (150 empty bands, k·p interpolation between the k-points) on 16 vCPUs (Intel Xeon).", "Together these used 32 vCPU-hours."]}}